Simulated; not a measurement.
{"formula": "Sr2SiO4", "space_group": "P2_1/c", "property": "vacancy", "of": {"defect": "Si vacancy", "charge": 0}, "method": {"name": "r²SCAN supercell, relaxed in a fixed cell", "program": "dft", "known_error": "In 25 pure metals the vacancy's energy was 0.3 eV from the measured one on average and up to 1.1 eV off, and five vacancies other than O's in compounds with a gap were 0.2 to 1.1 eV too low; no alloy or metallic compound was checked, and of magnetic compounds only two oxides, whose O vacancies were 0.3 and 0.9 eV too high."}, "notes": ["It is in a supercell of 112 atoms that repeats every 12.1 Å.", "In the compound the chemical potential of Si is at most its element's, and wherever it is lower, the vacancy costs less by as much.", "Only the neutral defect was calculated, though in a crystal with a gap a charged one may cost less.", "The remaining notes are on the crystal's structure and ground state.", "The gap in r²SCAN is typically 20 to 30% too narrow, by our tests."], "caution": "Some of these results are doubtful; see the notes after them.", "structure": {"cell": {"a": 5.672, "b": 7.089, "c": 11.007, "beta": 117.84}, "sites": [["Sr", "4e", 0.0296, 0.0004, 0.3026], ["Sr", "4e", 0.3135, 0.1579, 0.0767], ["Si", "4e", 0.3394, 0.7212, 0.0812], ["O", "4e", 0.155, 0.6773, 0.6411], ["O", "4e", 0.2428, 0.6817, 0.4291], ["O", "4e", 0.2908, 0.0042, 0.5699], ["O", "4e", 0.3459, 0.2307, 0.8222]], "relaxed_in": "r²SCAN", "starting_structure": "a calculated one from the Materials Project"}, "values": {"formation_energy_with_its_atom_put_in_its_element_eV": 12.38, "element_as": "Si (space group Fd-3m)", "change_of_net_moment_muB": 0.0}, "ground_state": {"method": "r²SCAN", "program": "dft", "energy_above_hull_meV_per_atom": 0, "magnetic_order": "none"}, "notes_on_the_results": {"notes": ["With no atom moved, it would take 17.78 eV in a run without spin, and perhaps far less with spin.", "Relaxing moves the nearest atoms: 4 O by between 0.78 Å inwards and 0.38 Å outwards. That counts only the distance from the site, and the whole move is up to 1.56 Å. The distances that shorten by 0.4 Å or more, to under 3.6 Å, are 1 Sr–Sr from 3.96 to 3.54 Å, 1 O–Sr from 3.65 to 2.59 Å, 1 O–Sr from 3.13 to 2.66 Å, 2 O–O from 2.67 to 1.46 Å, 1 O–Sr from 4.69 to 3.31 Å, 1 O–Sr from 3.90 to 3.50 Å and 2 more, which may include new bonds.", "The crystal's gap in r²SCAN is 5.40 eV, and the vacancy leaves 4.0 electrons in it, about 0.5 eV above the valence band, and 4.0 electrons in it, about 0.9 eV above the valence band, and 2.0 empty states in it, about 4.5 eV above the valence band.", "A learned potential (PET-OMat) gave DFT its first guess. It also pushed the atoms around this vacancy to look for other minima, and the lowest that it reached in that way led DFT to the form that counts. Such a search can miss a still lower one. Six further starting structures for DFT had a new bond or two between the vacancy's anions. Those gave no clearly lower form. Also relaxed: the same site from the undistorted crystal, 0.37 eV higher (its largest move is O's 1.29 Å, its shortest new contact is O–O at 1.50 Å and its highest filled level lies about 1.4 eV above the valence band); the same site from a starting structure with bonded anions, 0.77 eV higher (its largest move is O's 1.15 Å, its shortest new contact is O–O at 1.44 Å and its highest filled level lies about 1.0 eV above the valence band); the same site from a starting structure with bonded anions, 0.82 eV higher (its largest move is Sr's 0.94 Å, its shortest new contact is O–O at 1.51 Å and its highest filled level lies about 1.0 eV above the valence band)."]}, "run_times": {"this_property": ["The learned potential PET-OMat, relaxations of a supercell with a vacancy (111 atoms, 1 defect position): 2.4 min on 16 vCPUs (AMD EPYC).", "r²SCAN relaxation in a fixed cell, 9 runs (4 k-points): from 43 s (112 atoms, 5 steps) to 95 s (111 atoms, 13 steps) on 16 vCPUs (AMD EPYC), summing to 12 min.", "r²SCAN single point, 18 runs (111 atoms): from 35 s (4 k-points) to 79 s (4 k-points, spin-polarised) on 16 vCPUs (AMD EPYC), summing to 16 min.", "r²SCAN single point, 2 runs (28 atoms): 11 s (16 k-points) and 20 s (48 k-points) on 4 vCPUs (AMD EPYC).", "Together these used 8.0 vCPU-hours.", "Its runs, timed or not, include those on the perfect crystal, but not any shared ones behind its element's energy."]}}